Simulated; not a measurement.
{"formula": "MgCO3", "space_group": "R-3c", "property": "phonon spectrum", "method": {"name": "harmonic phonons by finite displacements in r²SCAN", "program": "The DFT code for the forces and phonopy 4.13 for the interpolation, with our own scripts for the force constants and sums", "known_error": "In our tests of r²SCAN on insulators without moments, the highest optical frequency at Γ, without any longitudinal shift, was typically 1.3% from the measured one (91 crystals) and the entropy at 298 K 1.2% (62), with nine in ten within about 6 and 4%, but one soft polar mode was 30% too low."}, "notes": ["The force constants are from frozen waves at 8 distinct wavevectors, on a superlattice that is at least 14 Å across.", "The LO–TO splitting is from Born charges and ε∞ found by perturbation theory with r²SCAN.", "The optical frequencies at Γ are without the shift of the longitudinal modes.", "The sums over the modes are given whether or not the crystal survives to each temperature, and leave out anharmonicity and thermal expansion.", "An instability between the calculated wavevectors could be missed, as could a weak one to a uniform strain.", "The Debye temperature is that of a Debye spectrum with the same mean frequency, and can lie far from the usual one, which rests on the sound waves.", "The dispersion's lines are in the reciprocal axes of the conventional cell, and run from Γ up to the wave that doubles the primitive cell. A point with * is interpolated, which is least sure for the lowest branches, and can make a real mode imaginary. At ζ = 0 the longitudinal modes have their shift for that direction.", "Wavevectors q are in the reciprocal axes of the conventional cell.", "The remaining notes are on the crystal's structure and ground state.", "The gap in r²SCAN is typically 20 to 30% too narrow, by our tests."], "caution": "The crystal's structure or ground state is in some doubt; see the notes after the results.", "values": {"has_imaginary_modes": false, "highest_frequency_cm-1": 1606, "optical_frequencies_at_gamma_cm-1": [218, 218, 230, 230, 236, 310, 310, 313, 337, 337, 367, 367, 370, 376, 377, 736, 736, 744, 744, 865, 873, 1104, 1106, 1439, 1439, 1459, 1459], "highest_longitudinal_frequency_at_gamma_cm-1": 1606, "frequencies_at_zone_boundary_cm-1": {"q = (0, 0, 3/2)": [141, 141, 141, 141, 224, 224, 276, 276, 276, 276, 302, 302, 358, 358, 358, 358, 442, 442, 740, 740, 740, 740, 886, 886, 1105, 1105, 1448, 1448, 1448, 1448], "q = (1/2, 0, 1/2)": [167, 167, 196, 196, 259, 259, 263, 263, 277, 277, 307, 307, 357, 357, 367, 367, 385, 385, 720, 720, 738, 738, 871, 871, 1104, 1104, 1473, 1473, 1547, 1547], "q = (0, 1/2, 1)": [178, 179, 195, 199, 228, 236, 241, 264, 286, 290, 310, 324, 338, 350, 369, 380, 387, 432, 717, 722, 737, 740, 869, 872, 1103, 1106, 1445, 1483, 1515, 1562]}, "dispersion_cm-1": {"(ζ, 0, 0)": {"ζ = 0": [0, 0, 0, 218, 218, 230, 236, 241, 310, 313, 315, 337, 337, 367, 370, 376, 377, 484, 736, 736, 744, 748, 865, 873, 1104, 1106, 1439, 1459, 1459, 1606], "ζ = 3/4": [121, 135, 187, 223, 226, 226, 252, 266, 275, 282, 309, 330, 342, 355, 375, 376, 404, 410, 727, 733, 738, 740, 875, 875, 1104, 1105, 1449, 1474, 1506, 1509], "ζ = 3/2": [178, 179, 195, 199, 228, 236, 241, 264, 286, 290, 310, 324, 338, 350, 369, 380, 387, 432, 717, 722, 737, 740, 869, 872, 1103, 1106, 1445, 1483, 1515, 1562]}, "(ζ, ζ, 0)": {"ζ = 0": [0, 0, 0, 218, 218, 230, 236, 241, 310, 313, 315, 337, 337, 367, 370, 376, 377, 484, 736, 736, 744, 748, 865, 873, 1104, 1106, 1439, 1459, 1459, 1606], "ζ = 1/3*": [175, 204, 205, 208, 218, 236, 252, 273, 279, 293, 327, 332, 337, 347, 362, 378, 382, 386, 724, 725, 728, 729, 871, 871, 1103, 1104, 1475, 1483, 1538, 1550], "ζ = 1/2": [178, 179, 195, 199, 228, 236, 241, 264, 286, 290, 310, 324, 338, 350, 369, 380, 387, 432, 717, 722, 737, 740, 869, 872, 1103, 1106, 1445, 1483, 1515, 1562]}, "(0, 0, ζ)": {"ζ = 0": [0, 0, 0, 218, 218, 230, 230, 280, 310, 310, 313, 337, 337, 367, 367, 370, 376, 472, 736, 736, 744, 744, 873, 897, 1104, 1106, 1439, 1439, 1459, 1459], "ζ = 3/4*": [71, 71, 120, 194, 194, 247, 247, 287, 296, 300, 300, 326, 345, 345, 367, 367, 413, 464, 738, 738, 743, 743, 877, 894, 1103, 1106, 1442, 1442, 1456, 1456], "ζ = 3/2": [141, 141, 141, 141, 224, 224, 276, 276, 276, 276, 302, 302, 358, 358, 358, 358, 442, 442, 740, 740, 740, 740, 886, 886, 1105, 1105, 1448, 1448, 1448, 1448]}}, "density_of_states": {"bin_width_cm-1": 100, "percent_of_modes": [1, 9, 23, 24, 3, 0, 0, 13, 7, 0, 0, 7, 0, 0, 8, 5, 0]}, "mean_frequency_cm-1": 600, "mean_frequency_by_element_cm-1": {"Mg": 309, "C": 1038, "O": 551}, "debye_temperature_of_the_mean_frequency_K": 1151, "widest_gap_cm-1": 332, "branch_groups": [{"branches": 18, "range_cm-1": [0, 484], "kinetic_energy_percent": {"O": 60, "Mg": 33}}, {"branches": 4, "range_cm-1": [717, 748], "kinetic_energy_percent": {"O": 93}}, {"branches": 2, "range_cm-1": [865, 897], "kinetic_energy_percent": {"C": 76, "O": 23}}, {"branches": 2, "range_cm-1": [1102, 1106], "kinetic_energy_percent": {"O": 100}}, {"branches": 4, "range_cm-1": [1438, 1606], "kinetic_energy_percent": {"C": 73, "O": 27}}], "zero_point_energy_meV_per_atom": 111.6, "vibrational_free_energy_meV_per_atom": {"50 K": 112, "100 K": 111, "200 K": 106, "298 K": 96, "600 K": 35, "1000 K": -94}, "vibrational_entropy_J_per_K_mol_atoms": {"50 K": 0.3, "100 K": 2.0, "200 K": 7.6, "298 K": 12.8, "600 K": 25.2, "1000 K": 36.3}, "isochoric_heat_capacity_J_per_K_mol_atoms": {"50 K": 0.9, "100 K": 4.9, "200 K": 11.2, "298 K": 14.8, "600 K": 20.3, "1000 K": 22.9}, "isochoric_specific_heat_at_298_K_J_per_g_K": 0.878, "mean_on_site_force_constant_N_per_m": {"Mg": 153, "C": 937, "O": 422}, "rms_displacement_along_one_axis_at_298_K_Å": {"Mg": 0.074, "C": 0.067, "O": 0.078}, "rms_displacement_along_one_axis_at_0_K_Å": {"Mg": 0.051, "C": 0.048, "O": 0.055}, "rms_displacement_by_axis_at_298_K_Å": {"Mg": {"c": 0.077, "perpendicular to c": 0.072}, "C": {"c": 0.072, "perpendicular to c": 0.065}, "O": {"c": 0.09, "perpendicular to c": 0.072}}}, "measured": ["The measured heat capacity is 15.22 J/(K·mol of atoms), at 298 K (assessed by Robie and Hemingway, U.S. Geological Survey Bulletin 2131, 1995).", "The measured standard entropy is 13.02 J/(K·mol of atoms), at 298 K (assessed by Robie and Hemingway, U.S. Geological Survey Bulletin 2131, 1995).", "The measured highest Raman-active phonon that isn't an LO mode is 1446 cm⁻¹, at room temperature, by Raman scattering, on a single crystal (Liang et al., Minerals, 2023).", "A measured heat capacity is at constant pressure, and so tends to lie above one at constant volume. It also includes any share of the spins and of the conduction electrons.", "A measured entropy includes any share of the spins and of the conduction electrons, and what expansion adds, which a value at a fixed volume leaves out.", "A measured frequency includes anharmonicity, which a harmonic one leaves out, and a mode that the measurement doesn't see can lie higher.", "Measured: Debye temperature 746.8 K (single crystal, 298 K, from elastic constants, Hill average from single-crystal elastic constants, ultrasonic pulse).", "Measured: heat capacity 75.52 J/(mol K) (298 K).", "Measured: heat capacity 75.52 J/(mol K), or 15.1 J/(K·mol of atoms) (298 K).", "Measured: standard entropy 66 J/(mol K) (298 K).", "Measured: standard entropy 65.7 J/(mol K) (298 K).", "Measured: standard entropy 65.7 J/(mol K) (magnesite, 298.15 K)."], "structure": {"cell": {"a": 4.636, "c": 14.949}, "sites": [["Mg", "6b", 0, 0, 0], ["C", "6a", 0, 0, 0.25], ["O", "18e", 0.277, 0, 0.25]], "relaxed_in": "r²SCAN", "starting_structure": "a measured one from the Crystallography Open Database"}, "ground_state": {"method": "r²SCAN", "program": "dft", "energy_above_hull_meV_per_atom": 0, "magnetic_order": "none"}, "notes_on_the_results": {"notes": ["The zone's boundary is listed only where a wave doubles the cell. The softest mode there has 62% of its kinetic energy on O, 24% on Mg and 15% on C, and moves the atoms mostly perpendicular to c.", "The remaining notes are on the crystal's structure and ground state.", "Learned potentials relaxed some other structures of this formula and put them higher, and DFT didn't calculate them, so one may still be lower."]}, "run_times": {"this_property": ["r²SCAN single point, 30 runs: from 6 s (10 atoms, 128 k-points) to 28 s (20 atoms, 64 k-points) on 4 vCPUs (AMD EPYC), summing to 8.7 min.", "r²SCAN single point, 33 runs (40 atoms, 32 k-points): 8 to 30 s each on 16 vCPUs (AMD EPYC), summing to 8.2 min.", "r²SCAN DFPT permittivity and Born charges with their ground state (10 atoms, 100 k-points, further k-points of its own for the field's response): 10 s on 4 vCPUs (AMD EPYC).", "phonopy, phonon spectrum and thermal properties from given force constants (10 atoms): 3 s on 4 vCPUs (AMD EPYC).", "phonopy, phonon density of states from given force constants (10 atoms): 3 s on 4 vCPUs (AMD EPYC).", "phonopy, phonon dispersion from given force constants (10 atoms): 1 s on 4 vCPUs (AMD EPYC).", "Together these used 2.8 vCPU-hours."]}}